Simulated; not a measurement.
{"formula": "SrZn2As2", "space_group": "P-3m1", "property": "elastic stiffness", "method": {"name": "r²SCAN, from the stresses under strains of about 1% with the atoms relaxed, at 0 K", "program": "dft", "known_error": "In our tests of r²SCAN on semiconductors and insulators without moments, the bulk modulus was typically 6% from the measured one (167 crystals), and the shear modulus 4%, mostly too high (57)."}, "notes": ["The constants are the independent ones, in Voigt's notation, with x along a and y in the plane of a and b.", "The first three moduli are a polycrystal's, as Hill's means of Reuss's and Voigt's bounds, and they give the sound speeds and the Debye temperature. The hydrostatic bulk modulus is a single crystal's, in the limit of zero pressure. The minimum conductivity is Cahill's estimate of what vibrations alone would carry in the same solid fully disordered, at high temperature, and isn't the crystal's.", "An elastically stable crystal can still have unstable vibrations."], "caution": "The crystal's structure or ground state is in some doubt; see the notes after the results.", "structure": {"cell": {"a": 4.214, "c": 7.271}, "sites": [["Sr", "1a", 0, 0, 0], ["Zn", "2d", "1/3", "2/3", 0.3714], ["As", "2d", "1/3", "2/3", 0.7278]], "relaxed_in": "r²SCAN", "starting_structure": "a calculated one from the Materials Project"}, "values": {"bulk_modulus_GPa": 61.6, "shear_modulus_GPa": 38.2, "young_modulus_GPa": 95.0, "poisson_ratio": 0.24, "elastically_stable": true, "elastic_constants_GPa": {"C11": 127, "C12": 31.1, "C13": 31.3, "C33": 114, "C44": 29.7, "C14": 7.2}, "density_g_per_cm3": 5.47, "hydrostatic_bulk_modulus_GPa": 61.5, "bulk_modulus_bounds_GPa": [61.5, 61.7], "shear_modulus_bounds_GPa": [36.7, 39.7], "universal_anisotropy_index": 0.41, "bulk_over_shear_modulus": 1.61, "young_moduli_along_x_y_z_GPa": [112, 112, 101], "linear_compressibilities_along_x_y_z_per_TPa": [5.15, 5.15, 5.95], "longitudinal_sound_speed_km_per_s": 4.54, "transverse_sound_speed_km_per_s": 2.64, "mean_sound_speed_km_per_s": 2.93, "debye_temperature_K": 310, "minimum_lattice_thermal_conductivity_W_per_m_K": 0.69}, "ground_state": {"method": "r²SCAN", "program": "dft", "energy_above_hull_meV_per_atom": 0, "magnetic_order": "none"}, "notes_on_the_results": {"notes": ["The remaining notes are on the crystal's structure and ground state.", "Learned potentials relaxed some other structures of this formula and put them higher, and DFT didn't calculate them, so one may still be lower.", "At its size, the gap in r²SCAN is typically 20 to 40% too narrow, by our tests, and can be under half the real one."]}, "run_times": {"this_property": ["r²SCAN relaxation in a fixed cell for the elastic constants, 4 runs (5 atoms, 576 k-points): from 25 s (3 steps) to 29 s (5 steps) on 16 vCPUs, summing to 1.8 min.", "r²SCAN relaxation in a fixed cell for the elastic constants (5 atoms, 576 k-points, 2 steps): 21 s on 4 vCPUs (AMD EPYC).", "Together these used 30 vCPU-minutes."]}}